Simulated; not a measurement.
{"formula": "BaYCuTe3", "space_group": "Cmcm", "property": "Seebeck coefficient against doping and temperature", "of": {"carriers": "electrons"}, "method": {"name": "Boltzmann equation at a constant relaxation time, on HSE06's bands with spin–orbit coupling, as our own script fitted them to its levels and r²SCAN's", "program": "The DFT code and BoltzTraP2 26.3.1", "known_error": "In our tests on 16 doped crystals with gaps under 1 eV in r²SCAN, it missed 66 measured coefficients by 20 μV/K in the median, and nine in ten by under 70. Our checks add no k-points between the lines that a note describes, so a value can occasionally be off by several times what they show, above all where many bands cross near an edge, as in a supercell."}, "notes": ["Each mass is that of one parabolic band with as many electrons and the same conductivity or Seebeck coefficient. Those are of the electrons alone, and count the undoped crystal's own among them.", "The values without an axis are for grains of all orientations side by side.", "While one sign of carrier conducts, the coefficient depends on how the relaxation time changes with energy, and not on its length. The second set of values has scattering in proportion to the density of states, which in doped crystals missed measurements by more, nearly always falling short, and sometimes had the wrong sign.", "The highest power factor is sought among the dopings of 10¹⁷ to 10²¹ per cm³ that give the coefficient the carriers' own sign, and leave the Fermi level within 0.5 eV of the gap.", "Doping only moves the Fermi level in the static crystal's bands, which is crude at 10²¹ per cm³. Phonon drag and polarons are left out, and whether the crystal can be so doped or so heated isn't calculated.", "The remaining notes are on the crystal's structure and ground state.", "r²SCAN+rVV10 puts Cu's and Ag's filled d levels too high, so such a compound's gap is typically 0.6 to 1.1 eV too narrow, and can close.", "With spin–orbit coupling a gap in r²SCAN+rVV10 is usually too narrow, so it needn't be nearer the real one than the gap without."], "caution": "Some of these results are doubtful; see the notes after them.", "values": {"net_doping_per_cm3": [1e+18, 1e+19, 1e+20, 1e+21], "seebeck_coefficient_microvolt_per_K": {"300 K": [-405, -214, -69, null], "600 K": [-495, -299, -125, null], "900 K": [-520, -352, -168, null]}, "seebeck_coefficient_with_scattering_by_density_of_states_microvolt_per_K": {"300 K": [-361, -174, -43, null], "600 K": [-447, -252, -86, null], "900 K": [-471, -300, -120, null]}, "seebeck_coefficient_by_axis_microvolt_per_K": {"a": {"300 K": [-404, -213, -68, null], "600 K": [-494, -299, -126, null], "900 K": [-529, -354, -172, null]}, "b": {"300 K": [-409, -217, -70, null], "600 K": [-498, -302, -126, null], "900 K": [-521, -352, -166, null]}, "c": {"300 K": [-404, -213, -67, null], "600 K": [-492, -296, -120, null], "900 K": [-491, -345, -160, null]}}, "conductivity_over_relaxation_time_1e18_per_ohm_m_s": {"300 K": [0.062, 0.62, 5.9, null], "600 K": [0.06, 0.6, 5.7, null], "900 K": [0.06, 0.58, 5.6, null]}, "conductivity_over_relaxation_time_by_axis_1e18_per_ohm_m_s": {"a": {"300 K": [0.11, 1.1, 10, null], "600 K": [0.1, 1.0, 9.8, null], "900 K": [0.1, 0.99, 9.6, null]}, "b": {"300 K": [0.042, 0.42, 4.2, null], "600 K": [0.042, 0.42, 4.1, null], "900 K": [0.043, 0.41, 4.0, null]}, "c": {"300 K": [0.037, 0.37, 3.4, null], "600 K": [0.035, 0.35, 3.3, null], "900 K": [0.035, 0.33, 3.1, null]}}, "undoped_seebeck_coefficient_microvolt_per_K": {"600 K": 4, "900 K": -21}, "undoped_seebeck_coefficient_with_scattering_by_density_of_states_microvolt_per_K": {"600 K": 72, "900 K": -49}, "undoped_seebeck_coefficient_by_axis_microvolt_per_K": {"a": {"600 K": -124, "900 K": -139}, "b": {"600 K": -52, "900 K": -31}, "c": {"600 K": 285, "900 K": 204}}, "undoped_conductivity_over_relaxation_time_1e18_per_ohm_m_s": {"600 K": 0.00047, "900 K": 0.016}, "undoped_conductivity_over_relaxation_time_by_axis_1e18_per_ohm_m_s": {"a": {"600 K": 0.00072, "900 K": 0.024}, "b": {"600 K": 0.00031, "900 K": 0.011}, "c": {"600 K": 0.00039, "900 K": 0.013}}, "undoped_carriers_of_each_sign_per_cm3": {"600 K": 3900000000000000.0, "900 K": 1.5e+17}, "fermi_level_above_the_conduction_band_bottom_eV": {"300 K": [-0.06, 0.01, 0.15, null], "600 K": [-0.17, -0.04, 0.13, null], "900 K": [-0.3, -0.12, 0.1, null]}, "conductivity_mass_in_electron_masses": {"300 K": [0.45, 0.46, 0.48, null], "600 K": [0.47, 0.47, 0.49, null], "900 K": [0.49, 0.49, 0.51, null]}, "seebeck_mass_in_electron_masses": {"300 K": [0.5, 0.5, 0.51, null], "600 K": [0.51, 0.51, 0.51, null], "900 K": [0.51, 0.51, 0.52, null]}, "highest_power_factor_over_relaxation_time_1e10_W_per_m_K2_s": {"300 K": 3.3, "600 K": 9.0, "900 K": 16}, "doping_at_that_power_factor_per_cm3": {"300 K": 3e+19, "600 K": 9e+19, "900 K": 2e+20}, "seebeck_coefficient_at_that_power_factor_microvolt_per_K": {"300 K": -135, "600 K": -132, "900 K": -135}, "gap_of_these_bands_eV": 0.9}, "structure": {"cell": {"a": 4.41, "b": 14.79, "c": 11.355}, "sites": [["Ba", "4c", 0, 0.2507, 0.25], ["Y", "4a", 0, 0, 0], ["Cu", "4c", 0, 0.5334, 0.25], ["Te", "4c", 0, 0.9306, 0.25], ["Te", "8f", 0, 0.3625, 0.5613]], "relaxed_in": "r²SCAN+rVV10", "starting_structure": "a measured one from the Crystallography Open Database"}, "ground_state": {"method": "r²SCAN+rVV10", "program": "dft", "energy_above_hull_meV_per_atom": 0, "magnetic_order": "none"}, "notes_on_the_results": {"notes": ["The bands are r²SCAN's, corrected by a fit to HSE06's own levels at 36 k-points. Near the edges the fit misses a point that is left out of it by about 3 meV, on average.", "The bands have a gap of 0.90 eV, against a gap of 0.59 eV in r²SCAN with spin–orbit coupling. HSE06 was made self-consistent on a thin k-mesh, which can widen a narrow gap by about 0.05 eV.", "Within 0.3 eV of their bottom, the conduction bands have minima at the zone-boundary point k = (0, 1, 0) (one valley). Here k is in the reciprocal axes of the conventional cell. Valleys with a barrier of under 15 meV between them count as one. Where two bands cross, the interpolation can make the crossing look like a valley.", "The sums count the calculated bands' states within 1.2 eV of the band edges, with BoltzTraP2's limit on the Fermi function's argument (fd._FD_XMAX) set to 60. For the second set, our script finds the mean squared velocity at each energy in bins of 0.005 meV, on up to eight randomly shifted k-meshes.", "BoltzTraP2 interpolated the bands from 223 k-points that symmetry leaves distinct, and misses further points near the edges by about 1 meV. The crystal's lattice planes lie up to 11.4 Å apart, so each k-point near a band edge was put on a line of 12 across the zone, at right angles to those planes. As a check, the sums were repeated with lines of half as many, and with a Fourier series that is smoother from one line to the next, each time with other random shifts. That changes the given tables of Seebeck coefficients and conductivities by 3% or less, with a coefficient's size taken as at least 86 μV/K and at most 500.", "The undoped crystal's own electrons and holes change the coefficient by 10 μV/K or more up to 10¹⁸ per cm³ at 900 K, and the second set's often at heavier doping and lower temperature too. Those values hang on the gap, and on giving electrons and holes the same relaxation time.", "The undoped values hang on the gap, and the coefficient above all on the assumption that electrons and holes have the same relaxation time. At 600 K they hold only for a perfect crystal, since a real one's defects can outnumber so few carriers. At 300 K so few carriers cross the gap that they aren't given.", "A null Seebeck coefficient at one doping is where the Fermi level would lie over 0.5 eV beyond the gap, which wasn't calculated."]}, "run_times": {"this_property": ["r²SCAN single point, 2 runs (12 atoms): 10 s (24 k-points) and 18 s (120 k-points) on 4 vCPUs (AMD EPYC).", "r²SCAN single point with band energies (12 atoms, 80 k-points, bands at 82 k-points): 15 s on 16 vCPUs (AMD EPYC).", "r²SCAN single point with band energies (12 atoms, 80 k-points, bands at 17 k-points): 11 s on 4 vCPUs (AMD EPYC).", "r²SCAN+SOC single point with band energies, 6 runs (12 atoms, 81 k-points): from 19 s (bands at 6 k-points) to 1.9 min (bands at 56 k-points) on 16 vCPUs, summing to 6.5 min.", "Gaussian-process model of a hybrid's correction to the bands, 3 runs: 1 s each on 4 vCPUs (AMD EPYC), summing to 3 s.", "HSE06+SOC single point with band energies, 3 runs (12 atoms, 12 k-points, light settings): from 1.9 min (bands at 9 k-points) to 2.9 min (bands at 12 k-points) on 32 vCPUs (AMD EPYC), summing to 6.7 min.", "BoltzTraP2, band interpolation and Boltzmann transport, 3 runs (12 atoms, 6 bands): from 6 s (223 irreducible k-points) to 7 s (182 irreducible k-points) on 4 vCPUs (AMD EPYC), summing to 19 s.", "BoltzTraP2, band interpolation and search for valleys (12 atoms, 6 bands, 117 irreducible k-points): 3 s on 4 vCPUs (AMD EPYC).", "Together these used 5.5 vCPU-hours."]}}